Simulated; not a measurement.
{"formula": "K4HCl2F", "space_group": "P2/m", "property": "refractive index and optical absorption", "method": {"name": "r²SCAN+rVV10 by independent particles, moved to HSE06's gap, without excitons, local fields, phonons or spin–orbit coupling", "program": "dft", "known_error": "In our tests on 54 crystals with direct gaps over 1.2 eV, it missed the refractive index measured below the gap by 3% on average, while Abbe numbers were about a quarter too high, and absorption near the edge was often only half the measured."}, "notes": ["The onsets rest on HSE06's gap, which is too narrow in such halides, and leave out excitons, which lower a real edge and so take back part of that error. In our tests on five, that gap lay from 1.5 eV under the measured edge of absorption to 0.3 above it.", "Coordinates of k are in the reciprocal axes of the conventional cell.", "The remaining notes are on the crystal's structure and ground state.", "The gap in r²SCAN+rVV10 is typically 20 to 30% too narrow, by our tests."], "values": {"refractive_index_at_long_wavelengths": 1.53, "electronic_permittivity": 2.35, "refractive_index_at_589_nm": 1.55, "birefringence_at_long_wavelengths": 0.008, "birefringence_at_589_nm": 0.008, "abbe_number": 41, "onset_of_direct_absorption_at_1_per_μm_eV": 5.68, "onset_above_band_gap_eV": 0.32, "onset_of_direct_absorption_at_10_per_μm_eV": 5.84, "direct_absorption_at_589_nm_per_μm": 0, "efficiency_of_an_ideal_solar_cell_0.5_μm_thick_by_direct_absorption_percent": 0.0}, "structure": {"cell": {"a": 7.127, "b": 4.118, "c": 7.194, "beta": 109.26}, "sites": [["K", "2m", 0.2679, 0, 0.7853], ["K", "2n", 0.2464, 0.5, 0.2178], ["H", "1a", 0, 0, 0], ["Cl", "1f", 0, 0.5, 0.5], ["Cl", "1g", 0.5, 0, 0.5], ["F", "1e", 0.5, 0.5, 0]], "relaxed_in": "r²SCAN+rVV10", "starting_structure": "a calculated one from the Alexandria database"}, "ground_state": {"method": "r²SCAN+rVV10", "program": "dft", "energy_above_hull_meV_per_atom": 32, "magnetic_order": "none"}, "notes_on_the_results": {"notes": ["Every transition is moved up by 0.78 eV, which makes the least direct gap 5.68 eV, as in HSE06. The band gap in HSE06 is 5.36 eV, and without phonons nothing is absorbed between the two.", "The transition across r²SCAN+rVV10's least direct gap, at the zone-boundary point k = (0.5, 0, 0), is allowed: its Kane energy 2|p|²/m is 1.65 eV, as a mean over polarisations.", "Some polarisation reaches 1 per μm at 5.68 eV, and at 5.81 eV all of them do, a spread of 0.13 eV. The first polarisation lies nearly perpendicular to the bc plane and the last at 6° from c, 88° apart.", "Up to 13 eV, the mean ε₂, smoothed by 0.1 eV, has peaks of 1.7 at 6.2 eV, 1.1 at 7.0 eV, 2.6 at 9.0 eV and 2.9 at 12.5 eV."]}, "run_times": {"this_property": ["HSE06 single point with band energies (8 atoms, 45 k-points, bands at 7 k-points): 7 s on 16 vCPUs (AMD EPYC).", "r²SCAN+rVV10 single point with independent-particle optics (8 atoms, 80 k-points, 66 bands, k·p interpolation between the k-points): 49 s on 4 vCPUs (Intel Xeon).", "r²SCAN+rVV10 single point with independent-particle optics (8 atoms, 80 k-points, 1 k-point for the optics, 22 empty bands): 29 s on 4 vCPUs (Intel Xeon).", "Together these used 7.1 vCPU-minutes."]}}